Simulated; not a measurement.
{"formula": "MoFe2Ni", "space_group": "P4/mmm", "property": "magnetocrystalline anisotropy and orbital moments", "method": {"name": "r²SCAN with spin–orbit coupling, in the projected form, by second variation, summed by tetrahedra, without the spins' canting", "program": "dft", "known_error": "On 20 ferromagnetic metals in our tests, given their measured structures and orders, it had the measured easy direction for 16 and the anisotropy constant within a factor of two for 10, but another order can reverse its sign. r²SCAN has no unique form for spins that can tilt. On 60 random magnets with small cells, in the DFT code but with smearing, older PAW data and coarser k-meshes, the spin–orbit part in its multicollinear form, which we trust less, differed from the projected form's by a median of 21%, and had the other sign for 6."}, "notes": ["The anisotropy field is 2K/M, the magnetic hardness is √(K/μ₀M²), and the bound on the energy product is for a coercivity as large as that field.", "The anisotropy is for 0 K, and includes the dipolar energy. We haven't tested the orbital moments against measurements.", "The remaining notes are on the crystal's structure and ground state.", "r²SCAN puts the magnetic metals Cr, Fe and Co too low in energy beside many of their compounds, so one that has been made can seem unstable, most of all where that element is among its competing phases.", "r²SCAN can give a metal moments that are too large, or that the real one lacks, and can choose the wrong order."], "structure": {"cell": {"a": 3.596, "c": 3.697}, "sites": [["Mo", "1a", 0, 0, 0], ["Fe", "2e", 0, 0.5, 0.5], ["Ni", "1c", 0.5, 0.5, 0]], "relaxed_in": "r²SCAN", "starting_structure": "a calculated one from the Alexandria database"}, "values": {"anisotropy_constant_MJ_per_m3": 1.89, "anisotropy_energy_meV_per_magnetic_atom": 0.28, "easy_axis": "c", "direction_is_clear_of_the_k_point_error": true, "anisotropy_field_T": 9.0, "magnetic_hardness_parameter": 2.93, "bound_on_the_energy_product_kJ_per_m3": 55, "spin_magnetisation_T": 0.53, "orbital_moments_μB": {"spins along c": {"Mo": 0.01, "Fe": 0.044, "Ni": 0.036}, "spins along a": {"Mo": 0.002, "Fe": 0.041, "Ni": 0.034}}}, "ground_state": {"method": "r²SCAN", "program": "dft", "energy_above_hull_meV_per_atom": 257, "magnetic_order": "ferrimagnetic"}, "notes_on_the_results": {"notes": ["Spin–orbit coupling is added to the collinear state by second variation. In r²SCAN the spin moments within atomic spheres are Mo −0.88, Fe 1.96, Ni −0.47 μB. The magnetic atoms are taken to be those of Fe.", "The easy axis is c. Spins at right angles to it, along a, cost 0.282 meV per magnetic atom more, so K = 1.89 MJ/m³, to within about 0.13 from the k-points and how they are summed.", "In meV per magnetic atom, the energy along a less that along c is made of +0.326 from spin–orbit coupling in second variation with smearing, +0.012 from removing the smearing and −0.056 from the dipolar fields between the atoms (without a sample's shape). Half the change in each element's spin–orbit energy is Mo +0.130, Fe +0.189, Ni +0.001. That splits what two elements cause together equally between them, and would add up to the first part if second order were exact.", "Orbital moments are means over a site's atoms, projected on orthogonalised (Löwdin) atomic orbitals, in second variation, and positive where parallel to the atom's spin.", "The dipolar part is summed over the spin density of the run without spin–orbit coupling. It leaves out each atom's field on itself, taking an atom to be all the points that lie nearest to it.", "In its projected form, r²SCAN sees the spin density only along the direction that is being tested, so a tilt of the spins away from that direction has no exchange field. Symmetry lets the spins cant when they lie along some of these directions. The projected form leaves out the energy of that canting, which can exceed the whole anisotropy, and reverse its sign.", "The finest k-mesh has 6,912 points. The directions' energies are summed on it by tetrahedra, which have no smearing but converge more slowly with the k-mesh. The density, the spin and orbital moments and the elements' shares have a Gaussian smearing of 0.1 eV. The PAW data and the cutoff, of 561 eV, are the defaults of the DFT code."]}, "run_times": {"this_property": ["r²SCAN single point (4 atoms, 864 k-points, spin-polarised): 16 s on 4 vCPUs (Intel Xeon).", "NumPy and SciPy, dipolar sum over the spin density: 2 s on 4 vCPUs (Intel Xeon).", "r²SCAN single point with force-theorem magnetic anisotropy, continued from the converged state (4 atoms, 864 k-points, 6,912-point k-mesh for the non-self-consistent bands, spin-polarised): 1.9 min on 4 vCPUs (Intel Xeon).", "Together these used 8.7 vCPU-minutes."]}}